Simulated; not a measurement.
{"formula": "FeCr4F12", "space_group": "Immm", "property": "lattice thermal conductivity", "of": {"temperature_K": 300}, "method": {"name": "harmonic phonons by finite displacements in r²SCAN+U", "program": "Our DFT code for the forces and phonopy 4.13 for the interpolation, with our own scripts for the force constants and sums", "known_error": "In our tests of r²SCAN, 11 of 136 crystals with a measured structure had an imaginary mode, and in 7 crystals whose lowest mode was at 20i to 73i cm⁻¹, VASP's lay within 9 cm⁻¹ of it."}, "notes": ["Its magnetic state has less symmetry than its space group, as has any distortion that comes with it, which can split modes, and where it makes two kinds of one named point, the softer is listed.", "The electrons are smeared by 0.15 eV, which weakens any anomaly that comes from the Fermi surface.", "r²SCAN can invent an imaginary mode in a magnetic metal: in our test it gave a stable ferromagnet (hcp Co) a large one, in two programs.", "The k-points can move a metal's low modes far: in our tests a denser mesh raised one by half in one metal, and made a large imaginary one real in another.", "Wavevectors q are in the reciprocal axes of the conventional cell.", "The remaining notes are on the crystal's structure and ground state.", "r²SCAN+U can choose the wrong magnetic order, or give one to a crystal that really has none."], "caution": "Some of these results are doubtful; see the notes after them.", "structure": {"cell": {"a": 7.339, "b": 7.767, "c": 7.851}, "sites": [["Fe", "2a", 0, 0, 0], ["Cr", "8k", 0.25, 0.25, 0.25], ["F", "8l", 0, 0.3047, 0.3002], ["F", "8m", 0.1803, 0, 0.238], ["F", "8n", 0.1816, 0.2247, 0]], "relaxed_in": "r²SCAN+U (U = 2.5 eV on Fe and 1 eV on Cr)", "starting_structure": "a calculated one from the Alexandria database"}, "values": {"conductivity_W_per_m_K": null}, "ground_state": {"method": "r²SCAN+U", "program": "our DFT code", "energy_above_hull_meV_per_atom": 96, "magnetic_order": "antiferromagnetic", "kind_of_order_is_decided_in_this_method": false}, "notes_on_the_results": {"notes": ["No conductivity was calculated, since the Boltzmann equation needs every phonon to be real.", "The imaginary modes weren't calculated again with more k-points, although too few can make one where the bands are steep.", "There are imaginary modes at 3 of the 5 wavevectors that were calculated. The lowest calculated mode is 190i cm⁻¹ at the zone-boundary point q = (0, 0, 1). It has 100% of its kinetic energy on F. F moves furthest. So the crystal, as calculated, would distort at 0 K, unless zero-point motion prevents it. Heat can make such a structure stable, which harmonic phonons can't show.", "The remaining notes are on the crystal's structure and ground state.", "The lowest calculated mixture of competing phases rests on the fitted energy of Fe, with which that metal's compounds are usually off by 0.1 eV for each of its atoms, and seldom by over 0.3. Alloys and other metal-rich compounds of Fe are left out in r²SCAN+U, and one of them might lower the mixture.", "The magnetic order is undecided, since the lowest states are too close to rank with confidence.", "The ground state's Fermi level lies about 0.6 eV above a gap of about 1.6 eV, with 4 electrons between them for every 34 atoms.", "The crystal comes out as a metal with its U, which suits insulators: a U favours moments, and an order of charges or orbitals that would open a gap can be missed."]}, "run_times": {"this_property": ["Our DFT code, r²SCAN+U single point, 129 runs (spin-polarised): from 62 s (34 atoms, 108 k-points) to 11 min (68 atoms, 54 k-points) on 16 vCPUs, summing to 8.2 h.", "phonopy, phonon spectrum and thermal properties from given force constants (17 atoms): 1 s on 4 vCPUs (AMD EPYC).", "phonopy, phonon density of states from given force constants (17 atoms): 1 s on 4 vCPUs (AMD EPYC).", "Together these used 131 vCPU-hours."]}}